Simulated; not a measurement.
{"formula": "Ba3Al2Ge4", "space_group": "C2/m", "property": "Bader charges", "method": {"name": "r²SCAN, with Bader's analysis of the density", "program": "our DFT code", "known_error": "In our tests on over 100 crystals, our DFT code's and VASP's mean charges of an element differed by 0.01 e in the median, and by about 0.3 e at most, in perchlorates, where our DFT code's match a calculation with all the electrons."}, "notes": ["Sites are numbered by element in the order of the structure's list, and are given only where an element's atoms differ by 0.05 e or more.", "A Bader charge is not an oxidation state: in a salt it's usually smaller, and in an alloy it also counts how the atoms share the space.", "Our own script averages the atoms' charges, and gives any maximum of the density on a bond between two like atoms of a non-metal or metalloid to those atoms.", "Electrons between the atoms, as in an electride, count as an atom's unless the density has a maximum there."], "caution": "The crystal's structure or ground state is in some doubt; see the notes after the results.", "values": {"mean_charges_e": {"Ba": 1.25, "Al": 1.39, "Ge": -1.63}, "charges_of_unlike_sites_e": {"Ge1": -2.05, "Ge2": -1.22}, "mean_basin_volumes_Å3": {"Ba": 29.3, "Al": 12.4, "Ge": 37.8}}, "structure": {"cell": {"a": 17.578, "b": 4.401, "c": 7.524, "beta": 114.8}, "sites": [["Ba", "2a", 0, 0, 0], ["Ba", "4i", 0.1502, 0, 0.5707], ["Al", "4i", 0.3284, 0, 0.0514], ["Ge", "4i", 0.2037, 0, 0.153], ["Ge", "4i", 0.4854, 0, 0.3302]], "relaxed_in": "r²SCAN", "starting_structure": "a calculated one from the Alexandria database"}, "ground_state": {"method": "r²SCAN", "program": "our DFT code", "energy_above_hull_meV_per_atom": 49, "magnetic_order": "none"}, "notes_on_the_results": {"notes": ["The remaining notes are on the crystal's structure and ground state.", "The crystal lies 49 meV per atom above another structure of this formula, one built by analogy with a form of Sr₃Al₂Ge₄, in space group C2/m too but with its atoms arranged differently."]}, "run_times": {"this_property": ["Our DFT code, r²SCAN single point with Bader charges (9 atoms, 384 k-points): 9 s on 16 vCPUs (AMD EPYC)."]}}